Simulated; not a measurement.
{"property": "migration barrier of a dopant or an impurity", "host": "Ir", "host_structure": "fcc", "guest": "C", "defect": "interstitial C", "definition": "The highest point of the lowest path that was found on which the guest can travel without end in at least one direction, counted from the defect's lowest form (a form is a relaxed local minimum). As for diffusion in equilibrium, the path needn't pass through that form, though a guest that starts there has to get out of it first. The guest may take a host atom's site while that atom stays beside it (within 3.3 Å for the lowest form, unless the path has a lower one, and about 4.7 Å on the way). It leaves out the energy to form the defect, and any trapping at others.", "method": "Plane-wave PAW DFT in our DFT code, on the host's r²SCAN lattice, with the supercell fixed and all atoms free. Forms were relaxed from many starts and joined by climbing-image elastic bands, in r²SCAN at 420 eV, in 108 sites with 2×2×2 k-points. In all it took 12 relaxations and 9 bands in r²SCAN. r²SCAN's barrier is from single points on the deciding structures, at 520 eV with 4×4×4 k-points. It has no spin polarisation. There is no zero-point, thermal, spin–orbit or added dispersion term.", "known_errors": "r²SCAN missed 13 measured barriers of H, C, N and O in elemental metals by 0.18 eV on average (at worst 0.60 too high). No compound was checked. The search can miss a lower form or path. A second one, with other random starts and twice the effort, moved 3 of 97 barriers by over 0.1 eV. VASP, on the same structures, came within 0.02 eV of 18 r²SCAN barriers of closed-shell defects in hosts with a gap, on average, and 0.11 at worst.", "migration_barrier_eV": {"r2SCAN": 1.54}, "r2SCAN_barrier_is_for_travel": "in all three dimensions", "directions": {"about": "These are r²SCAN's as relaxed, and those by extent count from form A. Directions and planes are in the conventional cell, and stand for their equivalents, which together may span more dimensions than one path does. All but the lowest had a lighter search, and so are upper bounds.", "r2SCAN_barriers_by_extent_of_travel_eV": {"in all three dimensions": 1.64}}, "path": {"about": "Structures and energies here are r²SCAN's as relaxed, before the final single points, and energies count from form A. A letter stands for all of a form's copies by symmetry, and a hop may be taken either way. Up to five of the lowest forms are listed, with those on the path. Other atoms than those named may lie well off their sites.", "forms": {"A": {"r2SCAN_energy_eV": 0.0, "is": "C between the sites. Nearest to the guest are 6 Ir at 2.03 Å."}, "B": {"r2SCAN_energy_eV": 0.82, "is": "C between the sites. Nearest to the guest are 4 Ir at 1.89 Å."}}, "hops": [{"hop": 1, "between": ["B", "A"], "largest_moves": "C by 1.7 Å", "r2SCAN_energies_along_it_eV": [0.82, 1.19, 1.64, 1.13, 0.27, 0.0], "is_the_highest": true}], "a_sequence_of_hops_that_repeats": [1, 1], "at_the_highest_saddle": "Nearest to the guest are 3 Ir at 1.85 Å."}, "r2SCAN_as_relaxed_by_sites_in_the_supercell_eV": {"108": 1.64}, "structures": {"about": "The cells are the host's r²SCAN ones. The atoms are those within 4.5 Å of the guest, in Å from it, as r²SCAN relaxed them. The saddle needn't lie beside the lowest form.", "space_group": "Fm-3m (225)", "conventional_cell_ang": [[3.844, 0.0, 0.0], [0.0, 3.844, 0.0], [0.0, 0.0, 3.844]], "supercell_ang": [[0.0, 0.0, 11.533], [11.533, 0.0, 0.0], [0.0, 11.533, 0.0]], "lowest_form": ["C 0.00 0.00 0.00", "Ir -2.03 0.00 0.00", "Ir 0.00 0.00 -2.03", "Ir 0.00 2.03 0.00", "Ir 2.03 0.00 0.00", "Ir 0.00 0.00 2.03", "Ir 0.00 -2.03 0.00", "Ir -1.95 -1.95 -1.95", "Ir -1.95 1.95 -1.95", "Ir -1.95 -1.95 1.95", "Ir 1.95 1.95 -1.95", "Ir -1.95 1.95 1.95", "Ir 1.95 -1.95 -1.95", "Ir 1.95 -1.95 1.95", "Ir 1.95 1.95 1.95", "Ir -3.85 0.00 -1.93", "Ir -1.93 0.00 -3.85", "Ir -3.85 1.93 0.00", "Ir -3.85 -1.93 0.00", "Ir 0.00 -1.93 -3.85", "Ir -1.93 3.85 0.00", "Ir 0.00 1.93 -3.85", "Ir -3.85 0.00 1.93", "Ir 0.00 3.85 -1.93", "Ir 1.93 0.00 -3.85", "Ir -1.93 -3.85 0.00", "Ir 0.00 -3.85 -1.93", "Ir 1.93 3.85 0.00", "Ir 0.00 -3.85 1.93", "Ir -1.93 0.00 3.85", "Ir 0.00 3.85 1.93", "Ir 3.85 1.93 0.00", "Ir 0.00 -1.93 3.85", "Ir 3.86 0.00 -1.93", "Ir 1.93 -3.85 0.00", "Ir 0.00 1.93 3.85", "Ir 3.85 -1.93 0.00", "Ir 3.85 0.00 1.93", "Ir 1.93 0.00 3.85"], "highest_saddle": ["C 0.00 0.00 0.00", "Ir -0.61 -0.61 1.63", "Ir -0.61 1.63 -0.61", "Ir 1.63 -0.61 -0.61", "Ir 1.40 1.40 1.40", "Ir -0.51 -2.46 -0.51", "Ir -2.46 -0.51 -0.51", "Ir -0.51 -0.51 -2.46", "Ir 1.42 -2.46 1.42", "Ir -2.46 1.42 1.42", "Ir 1.42 1.42 -2.46", "Ir -0.53 1.42 3.36", "Ir 1.42 -0.53 3.36", "Ir 3.36 -0.53 1.42", "Ir -0.53 3.36 1.42", "Ir 3.36 1.42 -0.53", "Ir 1.42 3.36 -0.53", "Ir -2.46 -2.46 1.44", "Ir 1.44 -2.46 -2.47", "Ir -2.46 1.44 -2.47", "Ir -2.44 -2.44 -2.44", "Ir -0.52 -2.50 3.38", "Ir -2.50 -0.52 3.38", "Ir 3.38 -2.50 -0.52", "Ir -2.50 3.38 -0.52", "Ir 3.38 -0.52 -2.50", "Ir -0.52 3.38 -2.50"]}, "warnings_in_any_run_including_those_set_aside": {"cutoff_below_recommended": "The cutoff of 420 eV is below the recommended 500 eV.", "neb_end_point": "The last end point is at least 0.821 eV higher than another geometry on the same side of the energy maximum, so the barrier from this end point is underestimated."}, "run_times": ["a stretch of the search, which is many r²SCAN relaxations and elastic bands, in our DFT code, 2 runs (109 atoms): 1,593 to 6,432 s each on 16 vCPUs (AMD EPYC).", "r²SCAN single point, at the higher cutoff and on the finer mesh, in our DFT code, 2 runs (109 atoms): 310 to 322 s each on 16 vCPUs (AMD EPYC)."]}